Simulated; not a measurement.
{"formula": "Ni5As", "space_group": "Cmmm", "property": "Bader charges", "method": {"name": "r²SCAN, with Bader's analysis of the density", "program": "our DFT code", "known_error": "In our tests on over 100 crystals, our DFT code's and VASP's mean charges of an element differed by 0.01 e in the median, and by about 0.3 e at most, in perchlorates, where our DFT code's match a calculation with all the electrons."}, "notes": ["A Bader charge is not an oxidation state: in a salt it's usually smaller, and in an alloy it also counts how the atoms share the space.", "Our own script averages the atoms' charges, and gives any maximum of the density on a bond between two like atoms of a non-metal or metalloid to those atoms.", "Electrons between the atoms, as in an electride, count as an atom's unless the density has a maximum there."], "caution": "The crystal's structure or ground state is in some doubt; see the notes after the results.", "structure": {"cell": {"a": 3.552, "b": 10.494, "c": 3.536}, "sites": [["Ni", "2a", 0, 0, 0], ["Ni", "4i", 0, 0.3312, 0], ["Ni", "4j", 0, 0.1659, 0.5], ["As", "2c", 0.5, 0, 0.5]], "relaxed_in": "r²SCAN", "starting_structure": "a calculated one from the Alexandria database"}, "values": {"mean_charges_e": {"Ni": 0.04, "As": -0.18}, "mean_basin_volumes_Å3": {"Ni": 10.4, "As": 13.8}}, "ground_state": {"method": "r²SCAN", "program": "our DFT code", "energy_above_hull_meV_per_atom": 61, "magnetic_order": "ferromagnetic"}, "notes_on_the_results": {"notes": ["The remaining notes are on the crystal's structure and ground state.", "DFT often gives a metal weak moments that the real one lacks, so this one's may not be real."]}, "run_times": {"this_property": ["Our DFT code, r²SCAN single point with Bader charges (6 atoms, 1,344 k-points, spin-polarised): 79 s on 4 vCPUs (Intel Xeon)."]}}